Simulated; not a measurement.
{"formula": "In4Se3S", "space_group": "P6_3mc", "property": "surface energy and band edges", "of": {"face": "(0 0 0 1)", "terminations": ["Se, with In at 1.29 Å, In at 4.08 Å and S at 5.18 Å beneath it as cut", "Se, with In at 1.29 Å, In at 4.07 Å, Se at 5.36 Å and S at 8.43 Å beneath it as cut"]}, "method": {"name": "r²SCAN+rVV10 on a slab", "program": "dft"}, "notes": ["The cut breaks no bond between nearest neighbours.", "The slab's two sides differ, so its energy and stress are their means, and any pair of numbers is in the order of the terminations.", "The slab is bare and stoichiometric. A learned potential (PET-OMat) chose its cut."], "caution": "Some of these results are doubtful; see the notes after them.", "structure": {"cell": {"a": 3.981, "c": 33.458}, "sites": [["In", "2a", 0, 0, 0], ["In", "2a", 0, 0, 0.0834], ["In", "2b", "1/3", "2/3", 0.2467], ["In", "2b", "1/3", "2/3", 0.3299], ["Se", "2a", 0, 0, 0.2083], ["Se", "2a", 0, 0, 0.3684], ["Se", "2b", "1/3", "2/3", 0.9615], ["S", "2b", "1/3", "2/3", 0.1164]], "relaxed_in": "r²SCAN+rVV10", "starting_structure": "a calculated one, made by putting other elements into a structure from the Materials Project or the Crystallography Open Database and relaxing it with the learned potential PET-OMat", "slab": {"atoms": 32, "thickness_A": 66.9, "surface_cell": {"a": 3.98, "b": 3.98, "gamma": 120.0}}}, "values": {"mean_surface_energy_J_per_m2": null, "ionisation_energy_eV": null, "electron_affinity_eV": null}, "ground_state": {"method": "r²SCAN+rVV10", "program": "dft", "energy_above_hull_meV_per_atom": 8, "magnetic_order": "none"}, "notes_on_the_results": {"notes": ["As cut, the slab has an electric field inside, from a polar cut or from charge that passes between its sides, and it wasn't relaxed. Another termination of this face needn't have one. Such a field tilts a slab's levels, and makes its energy depend on its thickness. So its figures are unreliable, and none is given as a value.", "The remaining notes are on the crystal's structure and ground state.", "At its size, the gap in r²SCAN+rVV10 is typically 20 to 40% too narrow, by our tests, and can be under half the real one."], "on_the_method": {"known_error": "None applies, since it gives no value."}}, "run_times": {"this_property": ["The learned potential PET-OMat, first guess at the structure, which DFT may not use (16 atoms): 10 s on 4 vCPUs (AMD EPYC).", "The learned potential PET-OMat, screening and relaxations of candidate slabs, 2 runs: 2.7 min (at most 200 atoms, 1 face) and 12 min (at most 128 atoms, 15 faces) on 16 vCPUs.", "r²SCAN+rVV10 single point, 2 runs (32 atoms, 64 k-points, cell with vacuum): 29 to 32 s each on 16 vCPUs (AMD EPYC).", "r²SCAN+rVV10 single point (16 atoms, 128 k-points): 24 s on 4 vCPUs (Intel Xeon 6975P-C).", "r²SCAN+rVV10 single point with band energies, 2 runs (16 atoms, bands at 1 k-point): 24 s (49 k-points) and 26 s (64 k-points) on 4 vCPUs (AMD EPYC).", "HSE06 single point (16 atoms, 49 k-points): 64 s on 16 vCPUs (Intel Xeon).", "Together these used 4.7 vCPU-hours.", "These runs were for 2 cuts of its faces together."]}}